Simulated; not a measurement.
{"formula": "CeOs4P12", "space_group": "Im-3", "property": "magnetic order and moments", "units": {"net spin moment": "μB per formula unit", "spin moment of Ce": "μB"}, "notes": ["An atom's calculated moment is the spin within a sphere whose radius is about 0.4 of its shortest bond. That isn't what is measured: in an ionic crystal it leaves out part of the ion's spin, a tenth in one test. So no difference from a measured moment is worked out.", "A ground state's magnetic order is among collinear orders.", "A ground state's net spin moment is of the spins alone.", "A ground state's spin moment of Ce is of the spin within an atomic sphere.", "A hybrid's magnetic order is among a few collinear orders from r²SCAN's search.", "The starting structure is a calculated one from the Materials Project, with 17 atoms in the primitive cell.", "Each ground state has the lowest of a few collinear magnetic orders, which needn't be the real crystal's.", "A method without structure_from relaxed the crystal itself. Its time sums all of its runs on this crystal, with any search of magnetic orders. A method with structure_from starts from that ground state, whose runs its time leaves out, and so does one with relaxed_again_from, which then relaxes the crystal by its own method. Runs on elements and free atoms, which many crystals share, are mostly left out too. Machines differ, so like runs' times can differ severalfold. K-points are counted before symmetry."], "calculated": {"the local density approximation": [{"method": "LDA", "program": "our DFT code", "values": {"magnetic order": "none", "net spin moment": 0.0, "spin moment of Ce": 0.0}, "vCPU_hours": 0.25, "longest_run": "Our DFT code, LDA single point (34 atoms, 32 k-points, spin-polarised, light settings): 30 s on 16 vCPUs (AMD EPYC)"}], "GGAs": [{"method": "AM05", "program": "VASP 6.6.1", "values": {"magnetic order": "none", "net spin moment": 0.0, "spin moment of Ce": 0.0}}, {"method": "BLYP", "program": "our DFT code", "values": {"magnetic order": "none", "net spin moment": 0.0, "spin moment of Ce": 0.0}, "vCPU_hours": 0.21, "longest_run": "Our DFT code, BLYP single point (34 atoms, 32 k-points, spin-polarised, light settings): 29 s on 4 vCPUs (AMD EPYC)"}, {"method": "PBE", "program": "our DFT code", "values": {"magnetic order": "none", "net spin moment": 0.0, "spin moment of Ce": 0.0}, "vCPU_hours": 0.24, "longest_run": "Our DFT code, PBE single point (34 atoms, 32 k-points, spin-polarised, light settings): 28 s on 16 vCPUs (AMD EPYC)"}, {"method": "PBEsol", "program": "our DFT code", "values": {"magnetic order": "none", "net spin moment": 0.0, "spin moment of Ce": 0.0}, "vCPU_hours": 0.2, "longest_run": "Our DFT code, PBEsol single point (34 atoms, 3×3×3 k-mesh, spin-polarised, light settings): 22 s on 4 vCPUs (AMD EPYC)"}, {"method": "revPBE", "program": "our DFT code", "values": {"magnetic order": "none", "net spin moment": 0.0, "spin moment of Ce": 0.0}, "vCPU_hours": 0.21, "longest_run": "Our DFT code, revPBE relaxation (17 atoms, 5×5×5 k-mesh, 6 steps): 24 s on 4 vCPUs (AMD EPYC)"}, {"method": "RPBE", "program": "our DFT code", "values": {"magnetic order": "none", "net spin moment": 0.0, "spin moment of Ce": 0.0}, "vCPU_hours": 0.2, "longest_run": "Our DFT code, RPBE single point (17 atoms, 4×4×4 k-mesh, spin-polarised, light settings): 39 s on 4 vCPUs (AMD EPYC)"}], "GGAs with dispersion forces": [{"method": "BEEF-vdW", "program": "VASP 6.6.1", "values": {"magnetic order": "none", "net spin moment": 0.0, "spin moment of Ce": 0.0}}, {"method": "optB86b-vdW", "program": "VASP 6.6.1", "values": {"magnetic order": "none", "net spin moment": 0.0, "spin moment of Ce": 0.0}}, {"method": "optB88-vdW", "program": "VASP 6.6.1", "values": {"magnetic order": "none", "net spin moment": 0.0, "spin moment of Ce": 0.0}}, {"method": "PBE+D3", "program": "our DFT code", "values": {"magnetic order": "none", "net spin moment": 0.0, "spin moment of Ce": 0.0}, "vCPU_hours": 0.21, "longest_run": "Our DFT code, PBE+D3 single point (17 atoms, 32 k-points, spin-polarised): 21 s on 4 vCPUs (AMD EPYC)"}, {"method": "rev-vdW-DF2", "program": "VASP 6.6.1", "values": {"magnetic order": "none", "net spin moment": 0.0, "spin moment of Ce": 0.0}}, {"method": "revPBE+D3", "program": "our DFT code", "values": {"magnetic order": "none", "net spin moment": 0.0, "spin moment of Ce": 0.0}, "vCPU_hours": 0.28, "longest_run": "Our DFT code, revPBE+D3 single point (34 atoms, 32 k-points, spin-polarised, light settings): 36 s on 16 vCPUs (Intel Xeon)"}, {"method": "rVV10", "program": "VASP 6.6.1", "values": {"magnetic order": "none", "net spin moment": 0.0, "spin moment of Ce": 0.0}}, {"method": "vdW-DF-cx", "program": "VASP 6.6.1", "values": {"magnetic order": "none", "net spin moment": 0.0, "spin moment of Ce": 0.0}}, {"method": "vdW-DF2", "program": "VASP 6.6.1", "qualified_as": {"magnetic order": "undecided"}, "values": {"magnetic order": "ferrimagnetic", "net spin moment": 0.01, "spin moment of Ce": 0.1}}, {"method": "vdW-DF3-opt2", "program": "VASP 6.6.1", "values": {"magnetic order": "none", "net spin moment": 0.0, "spin moment of Ce": 0.0}}], "meta-GGAs": [{"method": "LAK", "program": "VASP 6.6.1", "qualified_as": {"net spin moment": "in its own antiferromagnetic order"}, "values": {"magnetic order": "antiferromagnetic", "net spin moment": 0.0, "spin moment of Ce": 0.74}}, {"method": "MS2", "program": "VASP 6.6.1", "qualified_as": {"magnetic order": "undecided", "net spin moment": "in its own antiferromagnetic order"}, "caution": "Some of these results are doubtful; see the notes after them.", "values": {"magnetic order": "antiferromagnetic", "net spin moment": 0.0, "spin moment of Ce": 0.59}, "notes_on_the_results": {"notes": ["In our runs on such 4f spins, the parallel order and the best opposed one mostly lie within a few meV, so a difference this large probably comes from another filling of the 4f orbitals. It isn't counted as a coupling of the spins, and the order is in doubt."]}}, {"method": "OFR2", "program": "VASP 6.6.1", "values": {"magnetic order": "none", "net spin moment": 0.0, "spin moment of Ce": 0.0}}, {"method": "revTPSS", "program": "VASP 6.6.1", "values": {"magnetic order": "none", "net spin moment": 0.0, "spin moment of Ce": 0.0}}, {"method": "r²SCAN", "program": "our DFT code", "qualified_as": {"net spin moment": "in its own antiferromagnetic order"}, "values": {"magnetic order": "antiferromagnetic", "net spin moment": 0.0, "spin moment of Ce": 0.56}, "vCPU_hours": 2.4, "longest_run": "Our DFT code, r²SCAN single point (17 atoms, 32 k-points, spin-polarised): 83 s on 4 vCPUs (AMD EPYC)"}, {"method": "r²SCAN+D3", "program": "our DFT code", "qualified_as": {"net spin moment": "in its own antiferromagnetic order"}, "values": {"magnetic order": "antiferromagnetic", "net spin moment": 0.0, "spin moment of Ce": 0.54}, "vCPU_hours": 2.8, "longest_run": "Our DFT code, r²SCAN+D3 single point with band energies (34 atoms, 108 k-points, bands at 23 k-points, spin-polarised): 2.1 min on 16 vCPUs (AMD EPYC)"}, {"method": "r²SCAN+D4", "program": "our DFT code", "qualified_as": {"net spin moment": "in its own antiferromagnetic order"}, "values": {"magnetic order": "antiferromagnetic", "net spin moment": 0.0, "spin moment of Ce": 0.54}, "vCPU_hours": 3.7, "longest_run": "Our DFT code, r²SCAN+D4 relaxation (17 atoms, 6×6×6 k-mesh, spin-polarised, 4 steps): 2.2 min on 16 vCPUs (Intel Xeon)"}, {"method": "r²SCAN+rVV10", "program": "our DFT code", "qualified_as": {"net spin moment": "in its own antiferromagnetic order"}, "values": {"magnetic order": "antiferromagnetic", "net spin moment": 0.0, "spin moment of Ce": 0.53}, "vCPU_hours": 4.6, "longest_run": "Our DFT code, r²SCAN+rVV10 relaxation (17 atoms, 6×6×6 k-mesh, spin-polarised, 4 steps): 2.2 min on 16 vCPUs (Intel Xeon)"}], "hybrid functionals": [{"method": "B3LYP", "program": "our DFT code", "qualified_as": {"magnetic order": "its energy against the other sort of order wasn't established", "net spin moment": "in its own antiferromagnetic order"}, "values": {"magnetic order": "antiferromagnetic", "net spin moment": 0.0, "spin moment of Ce": 0.91}, "vCPU_hours": 27, "longest_run": "Our DFT code, B3LYP single point (34 atoms, 16 k-points, spin-polarised): 23 min on 16 vCPUs (Intel Xeon)"}, {"method": "HSE06", "program": "our DFT code", "qualified_as": {"magnetic order": "its energy against the other sort of order wasn't established", "net spin moment": "in its own antiferromagnetic order"}, "values": {"magnetic order": "antiferromagnetic", "net spin moment": 0.0, "spin moment of Ce": 0.9}, "vCPU_hours": 35, "longest_run": "Our DFT code, HSE06 relaxation (34 atoms, 16 k-points, spin-polarised, 5 steps): 39 min on 16 vCPUs (Intel Xeon)"}, {"method": "HSE06+D3", "program": "our DFT code", "qualified_as": {"magnetic order": "its energy against the other sort of order wasn't established", "net spin moment": "in its own antiferromagnetic order"}, "values": {"magnetic order": "antiferromagnetic", "net spin moment": 0.0, "spin moment of Ce": 0.87}, "vCPU_hours": 26, "longest_run": "Our DFT code, HSE06+D3 relaxation (34 atoms, 16 k-points, spin-polarised, 5 steps): 43 min on 16 vCPUs (Intel Xeon)"}, {"method": "HSEsol", "program": "our DFT code", "qualified_as": {"magnetic order": "its energy against the other sort of order wasn't established", "net spin moment": "in its own antiferromagnetic order"}, "values": {"magnetic order": "antiferromagnetic", "net spin moment": 0.0, "spin moment of Ce": 0.87}, "vCPU_hours": 34, "longest_run": "Our DFT code, HSEsol relaxation (34 atoms, 16 k-points, spin-polarised, 5 steps): 44 min on 16 vCPUs (Intel Xeon)"}, {"method": "PBE0", "program": "our DFT code", "qualified_as": {"magnetic order": "its energy against the other sort of order wasn't established", "net spin moment": "in its own antiferromagnetic order"}, "values": {"magnetic order": "antiferromagnetic", "net spin moment": 0.0, "spin moment of Ce": 0.89}, "vCPU_hours": 25, "longest_run": "Our DFT code, PBE0 relaxation (34 atoms, 16 k-points, spin-polarised, 5 steps): 21 min on 16 vCPUs (Intel Xeon)"}, {"method": "r²SCAN0", "program": "our DFT code", "qualified_as": {"magnetic order": "its energy against the other sort of order wasn't established"}, "values": {"magnetic order": "ferrimagnetic", "net spin moment": 0.06, "spin moment of Ce": 0.93}, "vCPU_hours": 24, "longest_run": "Our DFT code, r²SCAN0 relaxation (34 atoms, 16 k-points, spin-polarised, 5 steps): 31 min on 16 vCPUs (Intel Xeon)"}, {"method": "r²SCANh", "program": "our DFT code", "qualified_as": {"magnetic order": "its energy against the other sort of order wasn't established", "net spin moment": "in its own antiferromagnetic order"}, "values": {"magnetic order": "antiferromagnetic", "net spin moment": 0.0, "spin moment of Ce": 0.82}, "vCPU_hours": 31, "longest_run": "Our DFT code, r²SCANh single point (34 atoms, 16 k-points, spin-polarised): 16 min on 16 vCPUs (AMD EPYC)"}]}}